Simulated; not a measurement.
{"material": "amorphous SiO₂/largely crystalline HfO₂ with an oxide layer of 50% In and 50% La, at 10.9×10¹⁴ cations/cm²", "family": "thinner and thicker dipole layers between amorphous silica and largely crystalline hafnia", "design": {"dopant": "In", "codopant": "La", "share": 50, "cations": 12}, "added_cations_1e14_per_cm2": {"In": 5.44, "La": 5.44}, "method": "Learned potentials made this structure. NEP89 quenched the two films, and PET-MAD relaxed them, and then, with every mass set to 25 u, melted the middle of the stack at 5000 K, held it at 3200 K for 4.5 ps, cooled it to 1400 K in 9 ps and then to 100 K, and relaxed it. r²SCAN at 500 eV (PAW, Γ point, dipole correction) then relaxed it for up to 12 steps, towards 0.12 eV/Å. Atoms tagged 0 stayed where the potentials put them, and those tagged 2 moved as one body. The undoped stacks' and crystalline oxides' values were calculated beforehand in the DFT code, with the same PAW files. A threshold shift is the vacuum step of a blank, which is the same stack with a layer of HfO₂, less this stack's. The blank's layer has as many cations as this one. What HSE06 adds to the blank is taken from a blank with eight. No cell was tested for whether bonds still join the silica to the hafnia.", "check_against_measurements": "At this dose the method failed its check. With La, Al and Y, mean shifts from the blank were 0.37 V off, where predicting no shift gives 0.29, though the three came out in the measured order. From the stack with no layer, which wasn't the check's zero, they were 0.20 V off. The measured values were interpolated or scaled from other doses, and the other elements and quantities are unchecked at this one. No measured shift was compared for In. Measured with La alone, in other stacks: −55 mV for each 10¹⁴/cm² (Suarez-Segovia et al., IEEE Electron Device Letters), and −0.35 V from a cap of unknown dose (Sato et al., VLSI Symposium 2008).", "limits": "There is no silicon channel, gate metal or fixed charge, and the layer was put at the interface by hand. The potentials have no explicit long-range electrostatics. PET-MAD's energies favour large dipoles more than r²SCAN's do, so it probably exaggerates differences between layers. The slab's free faces can set its gap. The melt's height is fixed by an assumed volume for each oxide, which the added thickness mostly repeats.", "note": "This is one small glass. Its step scatters from glass to glass by 0.6 to 1.2 V, depending on the layer, so only the mean of many is a prediction. A state's shares are as the DFT code divides it among the atoms, and another division would give other shares.", "zero_of_the_shifts": "The blank only adds HfO₂ to HfO₂, which should shift nothing, yet its vacuum step lies 0.41 ± 0.05 V from that of the stack with no layer, for an unknown cause. So the zero of these shifts is unsure by about that much, and those from the blank were mostly more negative than the measured ones.", "threshold_shift_of_all_cells_V": {"mean": -0.712, "standard_error": 0.066, "cells": 126, "mean_from_the_stack_with_no_layer": -0.309}, "r2SCAN": {"vacuum_step_hafnia_less_silica_eV": -0.766, "slab_gap_eV": 3.008, "highest_filled_state_shares": {"O": 0.95, "Si": 0.01, "Hf": 0.02, "In": 0.01, "La": 0.01}, "lowest_empty_state_shares": {"O": 0.56, "Si": 0.06, "Hf": 0.0, "In": 0.35, "La": 0.03}, "threshold_shift_V": -0.581, "largest_force_left_eV_per_angstrom": 0.107, "dopants": {"In": {"effective_coordination_number": 4.49, "oxygen_bond_angstrom": 2.108, "share_of_its_oxygens_on_Si": 0.76, "share_of_its_oxygens_on_Hf": 0.2}, "La": {"effective_coordination_number": 5.81, "oxygen_bond_angstrom": 2.435, "share_of_its_oxygens_on_Si": 0.71, "share_of_its_oxygens_on_Hf": 0.32}}, "Si_O_Si_bridges": 34, "oxygens_on_one_Si": 28, "O_O_bonds": 0}, "HSE06_on_that_structure": {"vacuum_step_hafnia_less_silica_eV": -0.818, "slab_gap_eV": 4.066}, "structure_from_the_learned_potentials": {"cell_angstrom": [10.5, 10.5, 31.0], "elements": "O Si Si Si O O O Si O O O O O O O Si O O Si Si O O Si O O Si O O Si O Si O Si O Si O O O Si O O O O O Si Si O O O Si O O O O Si O O Si O O O O O Si O Si O Si Si Si O O O O Hf O O O Hf Hf O Hf O Hf Hf O O Hf O O O O Hf O O O O Hf Hf O O O Hf O O Hf O O O O Hf O Hf Hf O O Hf Hf Hf O O O O O O O O O Hf O O Hf Hf Hf Hf O O O O Hf O O O O In O La O La La In O O O O O O O O O O La O O O O In O In La O In In La", "tags": "000101011001010100111011011100010111100000010000100101010111101011000101121212111112222212121112122222221121222112121211212212111121221211222111111111111111111111111111111111", "positions_angstrom": [[7.743, 0.365, 5.729], [9.655, 6.299, 8.348], [7.18, 1.645, 6.604], [8.604, 4.725, 12.51], [1.966, 5.513, 5.931], [2.31, 3.519, 9.786], [10.245, 7.582, 7.563], [2.026, 8.539, 10.25], [0.713, 2.19, 11.24], [6.762, 8.245, 5.535], [7.498, 1.3, 8.182], [6.631, 8.091, 17.931], [8.402, 5.485, 7.698], [7.063, 10.208, 10.323], [0.429, 5.288, 8.27], [6.471, 9.444, 17.11], [3.124, 0.401, 6.956], [3.268, 7.054, 7.694], [1.248, 8.024, 14.782], [3.418, 2.277, 14.57], [8.044, 3.3, 12.037], [9.973, 4.476, 5.978], [4.186, 7.037, 11.301], [5.52, 7.612, 12.164], [5.882, 6.712, 7.522], [9.691, 4.676, 15.276], [2.185, 6.8, 15.248], [8.113, 8.381, 11.903], [1.796, 0.036, 7.826], [5.55, 1.588, 6.405], [4.544, 6.226, 8.28], [3.462, 8.518, 11.111], [3.195, 3.532, 8.372], [9.161, 6.756, 9.791], [8.103, 2.606, 17.11], [9.085, 1.418, 17.588], [10.118, 5.148, 12.069], [1.057, 1.199, 8.72], [6.973, 10.341, 8.731], [4.412, 6.795, 5.396], [4.245, 4.676, 7.898], [9.366, 8.758, 5.544], [4.045, 2.17, 8.481], [3.43, 5.942, 12.17], [7.913, 9.271, 6.124], [8.308, 4.665, 6.3], [7.144, 5.593, 5.497], [2.264, 9.379, 8.871], [3.066, 1.917, 16.124], [2.872, 6.86, 6.116], [5.365, 10.351, 8.373], [4.701, 6.462, 9.867], [7.734, 9.245, 7.773], [0.025, 7.707, 13.632], [6.051, 6.814, 5.91], [9.984, 3.1, 9.204], [7.751, 3.126, 6.274], [7.758, 9.98, 11.773], [7.896, 9.542, 16.138], [2.094, 2.072, 13.63], [9.227, 3.591, 16.4], [1.903, 3.441, 7.36], [8.57, 4.71, 14.137], [0.908, 4.65, 6.837], [2.174, 9.235, 14.191], [7.049, 7.286, 12.603], [0.64, 10.018, 6.855], [0.274, 8.526, 6.363], [4.538, 0.976, 7.523], [0.946, 2.529, 9.643], [1.712, 7.989, 5.726], [9.054, 0.426, 11.728], [3.664, 4.252, 17.788], [2.147, 5.808, 23.783], [10.122, 2.516, 21.459], [10.12, 2.313, 23.576], [6.024, 7.527, 21.913], [2.148, 9.309, 23.786], [4.502, 2.343, 21.464], [4.812, 5.856, 21.412], [6.025, 0.572, 21.921], [9.979, 5.663, 21.437], [1.281, 0.448, 18.128], [3.613, 9.307, 25.183], [6.278, 0.564, 24.082], [7.393, 2.316, 23.784], [4.865, 5.814, 23.599], [6.278, 7.562, 24.082], [0.7, 9.07, 19.937], [4.908, 0.561, 25.556], [0.958, 5.896, 19.864], [7.724, 4.064, 25.6], [9.949, 9.068, 21.484], [5.972, 4.046, 21.924], [0.784, 4.143, 21.987], [7.39, 9.314, 23.787], [0.49, 0.555, 21.721], [3.613, 2.307, 25.184], [8.87, 2.312, 25.164], [10.162, 7.563, 25.531], [7.722, 0.565, 25.599], [10.119, 5.812, 23.576], [3.612, 5.808, 25.181], [4.865, 9.313, 23.6], [8.775, 7.376, 21.353], [1.973, 0.611, 20.014], [2.465, 7.557, 25.6], [9.048, 7.494, 18.621], [2.465, 4.058, 25.599], [4.909, 7.559, 25.557], [1.034, 0.558, 24.064], [6.402, 5.776, 20.007], [2.198, 7.554, 20.389], [1.033, 4.057, 24.062], [1.12, 4.413, 17.625], [2.465, 0.557, 25.604], [7.375, 3.89, 20.315], [8.87, 5.811, 25.164], [2.437, 4.204, 19.446], [0.953, 2.564, 19.947], [10.164, 4.059, 25.532], [0.788, 7.497, 21.955], [10.161, 0.562, 25.532], [4.909, 4.061, 25.558], [3.506, 7.555, 21.876], [4.866, 2.314, 23.601], [3.41, 0.636, 21.658], [5.991, 9.241, 20.124], [4.578, 9.319, 21.522], [5.871, 2.322, 19.966], [2.148, 2.306, 23.786], [7.28, 7.626, 19.852], [1.033, 7.559, 24.062], [8.869, 9.312, 25.164], [6.997, 0.547, 20.103], [7.392, 5.813, 23.785], [3.489, 6.097, 19.785], [8.708, 4.088, 21.901], [7.723, 7.562, 25.598], [6.278, 4.063, 24.082], [10.118, 9.312, 23.576], [0.681, 4.27, 14.813], [8.547, 9.723, 20.172], [9.574, 6.08, 16.089], [8.997, 2.224, 10.688], [7.034, 2.135, 15.954], [1.904, 4.288, 12.541], [9.887, 0.945, 14.683], [4.937, 2.297, 17.629], [9.842, 9.618, 17.991], [7.875, 0.732, 14.741], [7.135, 7.534, 14.185], [6.508, 0.29, 18.089], [3.19, 9.301, 19.947], [7.528, 5.861, 12.075], [3.506, 4.075, 21.254], [0.241, 8.592, 15.978], [8.424, 1.975, 20.488], [7.229, 3.412, 18.179], [3.363, 2.109, 19.489], [4.564, 1.285, 14.044], [0.731, 2.029, 16.552], [9.06, 4.87, 19.685], [6.881, 10.373, 13.087], [0.837, 9.235, 11.141], [1.582, 6.993, 10.243], [2.536, 4.958, 16.099], [3.567, 3.93, 14.54], [8.888, 7.836, 15.185], [4.556, 9.515, 13.989], [5.256, 9.61, 16.076], [10.063, 5.758, 18.155], [10.322, 7.233, 11.381], [0.751, 0.313, 12.882]]}, "structure_after_r2SCAN": {"cell_angstrom": [10.5, 10.5, 31.0], "elements": "O Si Si Si O O O Si O O O O O O O Si O O Si Si O O Si O O Si O O Si O Si O Si O Si O O O Si O O O O O Si Si O O O Si O O O O Si O O Si O O O O O Si O Si O Si Si Si O O O O Hf O O O Hf Hf O Hf O Hf Hf O O Hf O O O O Hf O O O O Hf Hf O O O Hf O O Hf O O O O Hf O Hf Hf O O Hf Hf Hf O O O O O O O O O Hf O O Hf Hf Hf Hf O O O O Hf O O O O In O La O La La In O O O O O O O O O O La O O O O In O In La O In In La", "tags": "000101011001010100111011011100010111100000010000100101010111101011000101121212111112222212121112122222221121222112121211212212111121221211222111111111111111111111111111111111", "positions_angstrom": [[7.743, 0.365, 5.729], [9.655, 6.299, 8.348], [7.18, 1.645, 6.604], [8.588, 4.704, 12.418], [1.966, 5.513, 5.931], [2.3, 3.527, 9.768], [10.245, 7.582, 7.563], [2.03, 8.523, 10.238], [0.647, 2.247, 11.179], [6.762, 8.245, 5.535], [7.498, 1.3, 8.182], [6.594, 8.075, 17.803], [8.402, 5.485, 7.698], [7.046, 10.19, 10.312], [0.429, 5.288, 8.27], [6.507, 9.444, 17.001], [3.124, 0.401, 6.956], [3.268, 7.054, 7.694], [1.285, 8.027, 14.679], [3.479, 2.309, 14.408], [8.003, 3.304, 11.905], [9.973, 4.476, 5.978], [4.22, 7.06, 11.285], [5.558, 7.66, 12.111], [5.882, 6.712, 7.522], [9.726, 4.647, 15.162], [2.241, 6.817, 15.142], [8.151, 8.376, 11.875], [1.796, 0.036, 7.826], [5.55, 1.588, 6.405], [4.544, 6.226, 8.28], [3.474, 8.522, 11.076], [3.195, 3.532, 8.372], [9.164, 6.776, 9.777], [8.165, 2.598, 17.016], [9.144, 1.414, 17.512], [10.103, 5.133, 11.985], [1.057, 1.199, 8.72], [6.973, 10.341, 8.731], [4.412, 6.795, 5.396], [4.245, 4.676, 7.898], [9.366, 8.758, 5.544], [4.045, 2.17, 8.481], [3.471, 5.978, 12.162], [7.913, 9.271, 6.124], [8.308, 4.665, 6.3], [7.144, 5.593, 5.497], [2.264, 9.379, 8.871], [3.126, 1.916, 15.956], [2.872, 6.86, 6.116], [5.365, 10.351, 8.373], [4.721, 6.466, 9.855], [7.734, 9.245, 7.773], [0.051, 7.682, 13.559], [6.051, 6.814, 5.91], [9.965, 3.099, 9.093], [7.751, 3.126, 6.274], [7.79, 9.969, 11.737], [7.938, 9.529, 16.057], [2.18, 2.105, 13.435], [9.29, 3.573, 16.308], [1.903, 3.441, 7.36], [8.587, 4.64, 14.042], [0.908, 4.65, 6.837], [2.196, 9.246, 14.078], [7.075, 7.286, 12.566], [0.64, 10.018, 6.855], [0.274, 8.526, 6.363], [4.538, 0.976, 7.523], [0.918, 2.56, 9.591], [1.712, 7.989, 5.726], [9.073, 0.424, 11.644], [3.73, 4.218, 17.66], [2.178, 5.793, 23.651], [10.172, 2.508, 21.325], [10.151, 2.298, 23.444], [6.066, 7.509, 21.784], [2.179, 9.294, 23.654], [4.556, 2.326, 21.334], [4.858, 5.836, 21.282], [6.064, 0.565, 21.797], [10.028, 5.651, 21.307], [1.376, 0.425, 18.001], [3.644, 9.292, 25.051], [6.309, 0.549, 23.949], [7.424, 2.3, 23.652], [4.896, 5.798, 23.467], [6.309, 7.547, 23.949], [0.756, 9.057, 19.807], [4.939, 0.546, 25.424], [1.005, 5.896, 19.727], [7.755, 4.049, 25.468], [10.002, 9.052, 21.349], [6.015, 4.026, 21.794], [0.833, 4.132, 21.848], [7.421, 9.299, 23.654], [0.536, 0.544, 21.59], [3.644, 2.292, 25.051], [8.901, 2.297, 25.032], [10.193, 7.548, 25.398], [7.753, 0.55, 25.467], [10.15, 5.797, 23.444], [3.643, 5.792, 25.049], [4.896, 9.298, 23.468], [8.836, 7.361, 21.171], [2.032, 0.602, 19.896], [2.496, 7.542, 25.467], [9.044, 7.489, 18.431], [2.496, 4.043, 25.467], [4.94, 7.544, 25.424], [1.064, 0.543, 23.932], [6.447, 5.761, 19.881], [2.257, 7.544, 20.256], [1.064, 4.042, 23.929], [1.198, 4.427, 17.499], [2.496, 0.542, 25.472], [7.429, 3.878, 20.19], [8.901, 5.796, 25.031], [2.506, 4.189, 19.313], [1.004, 2.544, 19.804], [10.195, 4.044, 25.4], [0.839, 7.486, 21.822], [10.192, 0.547, 25.4], [4.94, 4.046, 25.425], [3.554, 7.533, 21.741], [4.897, 2.299, 23.468], [3.452, 0.622, 21.531], [6.058, 9.23, 20.016], [4.631, 9.302, 21.392], [5.922, 2.3, 19.834], [2.179, 2.291, 23.653], [7.316, 7.607, 19.698], [1.064, 7.544, 23.929], [8.9, 9.297, 25.032], [7.057, 0.54, 19.991], [7.423, 5.798, 23.652], [3.543, 6.075, 19.65], [8.753, 4.087, 21.776], [7.754, 7.547, 25.466], [6.309, 4.048, 23.95], [10.149, 9.297, 23.444], [0.721, 4.266, 14.702], [8.614, 9.73, 20.048], [9.606, 6.045, 15.977], [8.966, 2.213, 10.584], [7.09, 2.131, 15.868], [1.904, 4.337, 12.453], [9.949, 0.943, 14.618], [4.997, 2.257, 17.489], [9.907, 9.619, 17.879], [7.934, 0.721, 14.675], [7.167, 7.502, 14.146], [6.582, 0.276, 17.991], [3.256, 9.286, 19.818], [7.518, 5.859, 12.02], [3.555, 4.06, 21.127], [0.29, 8.567, 15.891], [8.472, 1.973, 20.378], [7.284, 3.406, 18.073], [3.419, 2.097, 19.364], [4.638, 1.333, 13.88], [0.81, 2.061, 16.505], [9.13, 4.838, 19.553], [6.927, 10.355, 13.05], [0.844, 9.226, 11.116], [1.588, 6.98, 10.221], [2.624, 4.981, 15.98], [3.616, 3.956, 14.412], [8.915, 7.809, 15.144], [4.584, 9.568, 13.897], [5.295, 9.701, 15.982], [10.118, 5.764, 18.034], [10.322, 7.236, 11.373], [0.775, 0.359, 12.816]]}, "run_times": ["melt and quench of 2 cells with the learned potential PET-MAD, 64 runs (174 atoms): 2,218 to 4,965 s each on 4 vCPUs (AMD EPYC, Intel Xeon).", "r²SCAN relaxation, 128 runs (174 atoms): 149 to 1,180 s each on 16 vCPUs (AMD EPYC, Intel Xeon).", "HSE06 single point, 4 runs (174 atoms): 470 to 795 s each on 16 vCPUs (AMD EPYC, Intel Xeon)."]}